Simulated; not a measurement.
{"formula": "CaMg2Au", "space_group": "Cmcm", "property": "phonon-limited electrical resistivity", "method": {"name": "Harmonic phonons and their coupling to the electrons by linear response in PBEsol, with spin–orbit coupling, and then the Boltzmann equation, whose result our own script scales to the converged plasma energy", "program": "dft", "known_error": "In our tests on 16 heavy metals it gave 0.6 to 1.3 times the measured resistivities, and typically 0.85 times."}, "notes": ["Ca and Mg are ordered here on sites with like surroundings, over which a real sample may mix them at random. The resistivity is the ordered model's. Scattering by disorder is left out, and can far outweigh the phonons', so the disordered alloy's may be many times higher.", "The mesh of phonons stands for a supercell 13 Å wide. The electrons' smearing of 0.4 eV, with which the phonons were calculated, can hide a weak charge-density wave. For the sums over the Fermi surface, the phonons and their coupling were interpolated onto a much denser mesh.", "The resistivity that is given without an axis is the inverse of the conductivity's mean over directions, the mean free path is a mean too, and the plasma energy a root mean square.", "In our tests on 19 superconductors, which were without spin–orbit coupling, λ in PBEsol missed the value inferred from experiment by a factor of 1.4 on average.", "It's in PBEsol since we don't run r²SCAN's linear response with spin–orbit coupling."], "caution": "Some of these results are doubtful; see the notes after them.", "values": {"resistivity_300K_microohm_cm": 16, "resistivity_by_axis_300K_microohm_cm": {"a": 12, "b": 23, "c": 16}, "resistivity_rise_300K_percent_per_K": 0.36, "resistivity_77K_microohm_cm": 2.6, "resistivity_of_8nm_wire_along_best_of_three_axes_300K_microohm_cm": 24, "current_weighted_mean_free_path_300K_nm": 12, "drude_lifetime_300K_fs": 18, "electronic_thermal_conductivity_by_wiedemann_franz_300K_W_per_m_K": 47, "plasma_energy_eV": 4.1, "plasma_energy_by_axis_eV": {"a": 4.8, "b": 3.5, "c": 4.1}, "root_mean_square_fermi_speed_1e6_m_per_s": 0.57, "states_of_both_spins_at_fermi_level_per_eV_per_atom": 0.48, "electron_phonon_coupling_lambda": 0.23, "transport_electron_phonon_coupling": 0.23, "phonon_energy_below_which_half_of_the_transport_coupling_lies_meV": 16, "phonon_energy_below_which_half_of_the_resistivity_at_77K_lies_meV": 8.5}, "structure": {"cell": {"a": 4.343, "b": 10.653, "c": 8.259}, "sites": [["Ca", "4c", 0, 0.0566, 0.25], ["Mg", "8f", 0, 0.345, 0.0571], ["Au", "4c", 0, 0.7687, 0.25]], "relaxed_in": "r²SCAN", "starting_structure": "a calculated one from the Materials Cloud three-dimensional crystals database, as copied in the data set Massive Atomic Diversity"}, "ground_state": {"method": "r²SCAN", "program": "dft", "energy_above_hull_meV_per_atom": 0, "magnetic_order": "none"}, "notes_on_the_results": {"notes": ["The values aren't for the structure given, but for the one to which it relaxes again in PBEsol without spin–orbit coupling, where its volume is 2.1% smaller.", "In μΩ cm, the resistivity is 1207 times the transport coupling, λ_tr, over the square of the plasma energy in eV, times 0.96 for how fully 300 K excites the phonons, and times 1.00 for the rest: the current favours the states that scatter least, and the bands change within kT of the Fermi level. The rise with temperature and the value at 77 K are by Ziman's formula, which at 77 K lay 10 to 80% above the full Boltzmann equation in our tests.", "The wire is a square one along a, the best of three directions at right angles, whose walls scatter every electron diffusely. Wires in other directions may differ: in our two tests on cubic metals, they gave up to 7% more in NiAl, and about twice as much in ReO₃.", "The mean free path isn't scaled to the converged plasma energy, and its convergence with the mesh for the Fermi surface wasn't checked. With an eighth of the points on the mesh for the Fermi surface, the resistivity comes out within 1%, and the wire's differs by under 1%. The full mesh's density of states is within 3% of the converged one. The phonons' own mesh wasn't refined. At q = (0, 0, 0.5), q = (0, 1, 0.5) and q = (0.5, 0.5, 0) in the reciprocal axes of the cell that is given, where a distortion would double the primitive cell, the phonons are merely interpolated, so an instability there could be missed."]}, "run_times": {"this_property": ["PBEsol single point, 2 runs (8 atoms): 9 s (72 k-points) and 42 s (480 k-points) on 4 vCPUs (Intel Xeon).", "PBEsol relaxation (8 atoms, 240 k-points, 7 steps): 34 s on 4 vCPUs (Intel Xeon).", "PBEsol+SOC DFPT electron–phonon coupling with its ground state, Boltzmann resistivity and Eliashberg equations (8 atoms, 96 k-points, 12-point q-mesh, 2,592-point fine k- and q-mesh): 2.3 h on 60 vCPUs (Intel Xeon).", "Together these used 140 vCPU-hours."]}}